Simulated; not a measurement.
{"formula": "Cs(C2HO4)(C2H2O4)·2H2O", "space_group": "P-1", "property": "band gap under pressure", "method": {"name": "r²SCAN+rVV10, from cells of slightly less and more volume with the shape and atoms relaxed, at 0 K", "program": "dft", "known_error": "In our tests of r²SCAN on nine mostly stiff crystals without moments, the gap's dE/d ln V was on average 1.0 eV from the measured one and its dE/dP 7 meV per GPa, though a soft crystal's error per GPa can be many times that."}, "notes": ["The remaining notes are on the crystal's structure and ground state.", "The gap in r²SCAN+rVV10 is typically 20 to 30% too narrow, by our tests."], "caution": "Some of these results are doubtful; see the notes after them.", "structure": {"cell": {"a": 5.985, "b": 7.366, "c": 10.593, "alpha": 95.98, "beta": 99.09, "gamma": 92.56}, "sites": [["Cs", "2i", 0.1682, 0.1547, 0.2831], ["H", "2i", 0.0787, 0.3109, 0.9206], ["H", "2i", 0.1483, 0.7943, 0.0673], ["H", "2i", 0.159, 0.6533, 0.2477], ["H", "2i", 0.2469, 0.213, 0.616], ["H", "2i", 0.273, 0.0015, 0.5799], ["H", "2i", 0.3291, 0.575, 0.7696], ["H", "2i", 0.3606, 0.0808, 0.765], ["C", "2i", 0.2577, 0.6825, 0.4342], ["C", "2i", 0.2762, 0.5755, 0.5537], ["C", "2i", 0.4102, 0.994, 0.9391], ["C", "2i", 0.4963, 0.4505, 0.0603], ["O", "2i", 0.0658, 0.7404, 0.1281], ["O", "2i", 0.193, 0.5799, 0.3254], ["O", "2i", 0.228, 0.9094, 0.9324], ["O", "2i", 0.2264, 0.0912, 0.6445], ["O", "2i", 0.2577, 0.4057, 0.5352], ["O", "2i", 0.3019, 0.8475, 0.4451], ["O", "2i", 0.3107, 0.6754, 0.66], ["O", "2i", 0.3295, 0.5026, 0.8512], ["O", "2i", 0.3394, 0.3409, 0.0656], ["O", "2i", 0.4795, 0.0811, 0.851]], "relaxed_in": "r²SCAN+rVV10", "starting_structure": "a measured one from the Crystallography Open Database"}, "values": {"gap_slope_with_pressure_meV_per_GPa": -15.7, "gap_slope_with_log_volume_eV": 0.3, "least_direct_gap_slope_with_log_volume_eV": 0.28, "hydrostatic_bulk_modulus_GPa": 19.3}, "ground_state": {"method": "r²SCAN+rVV10", "program": "dft", "energy_above_hull_meV_per_atom": 53, "band_gap_eV": 3.54, "magnetic_order": "none"}, "notes_on_the_results": {"notes": ["With 2% less and more volume (steps of 0.02 in ln V), and the shape and atoms relaxed, the pressure changes by +0.41 and −0.36 GPa, which is a bulk modulus of 19.3 GPa. Each 1% of volume changes a by 0.58%, b by 0.18% and c by 0.24%, and the angles too.", "The r²SCAN+rVV10 gap changes by −7 meV when squeezed and by +5 meV when stretched, so dE/d ln V is 0.30 eV and dE/dP is −15.7 meV per GPa.", "The least direct gap changes by −6 meV when squeezed and by +5 meV when stretched, so its dE/d ln V is 0.28 eV and its dE/dP is −14.6 meV per GPa.", "A slope of under 1 eV in the volume is within the method's error, so even its sign is unsure.", "The remaining notes are on the crystal's structure and ground state.", "Its volume ends 7% smaller than in the measured structure from which it began."]}, "run_times": {"this_property": ["r²SCAN+rVV10 relaxation in a fixed cell, 11 runs (44 atoms, 90 k-points): from 33 s (5 steps) to 73 s (8 steps) on 16 vCPUs (AMD EPYC), summing to 9.2 min.", "r²SCAN+rVV10 single point with band energies, 3 runs (44 atoms, 24 k-points): from 13 s (bands at 38 k-points) to 16 s (bands at 46 k-points) on 16 vCPUs (AMD EPYC), summing to 43 s.", "Together these used 2.6 vCPU-hours."]}}